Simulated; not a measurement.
{"formula": "Cs6CdS4", "space_group": "P6_3mc", "property": "band gap", "method": {"name": "HSE06, without phonons or spin–orbit coupling, but for the values that name the coupling", "program": "dft", "known_error": "In our tests on 150 semiconductors to which it gave 1 to 4 eV, HSE06 missed the measured gap by 0.3 eV on average, and was up to about 1 eV too narrow in ionic ones."}, "values": {"band_gap_eV": 2.8, "gap_type": "direct", "valence_top_at": "Γ", "conduction_bottom_at": "Γ", "least_direct_gap_eV": 2.8, "band_gap_with_spin_orbit_eV": 2.8}, "structure": {"cell": {"a": 10.709, "c": 8.299}, "sites": [["Cs", "6c", 0.1465, 0.8535, 0], ["Cs", "6c", 0.4698, 0.5302, 0.3168], ["Cd", "2b", "1/3", "2/3", 0.7033], ["S", "2b", "1/3", "2/3", 0.0169], ["S", "6c", 0.1993, 0.8007, 0.6085]], "relaxed_in": "r²SCAN+rVV10", "starting_structure": "a calculated one from the Alexandria database"}, "ground_state": {"method": "r²SCAN+rVV10", "program": "dft", "energy_above_hull_meV_per_atom": 0, "band_gap_eV": 2.11, "magnetic_order": "none"}, "notes_on_the_results": {"notes": ["Spin–orbit coupling doesn't change the gap in r²SCAN on this structure, and so is taken not to change HSE06's."]}, "run_times": {"this_property": ["HSE06 single point with band energies (22 atoms, 3×3×3 k-mesh, bands at 4 k-points): 53 s on 32 vCPUs (Intel Xeon).", "r²SCAN single point, 2 runs (22 atoms): 40 s (3×3×3 k-mesh) and 70 s (80 k-points) on 4 vCPUs (Intel Xeon).", "r²SCAN single point with band energies (22 atoms, 3×3×3 k-mesh, bands at 28 k-points): 11 s on 16 vCPUs (AMD EPYC).", "r²SCAN single point with band energies (22 atoms, 3×3×3 k-mesh, bands at 3 k-points): 39 s on 4 vCPUs (Intel Xeon).", "r²SCAN+SOC single point with band energies (22 atoms, 3×3×3 k-mesh, with a search for the band edges over many further k-points): 1.7 min on 16 vCPUs (Intel Xeon).", "Together these used 69 vCPU-minutes.", "Of these, the runs added for a study of the band edges with spin–orbit coupling (methods run: r²SCAN, r²SCAN+SOC) used 41 vCPU-minutes.", "A calculation may also rest on runs that weren't added for it."]}}